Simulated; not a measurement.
{"formula": "Y4C7", "space_group": "P2_1/c", "property": "electric field gradients and quadrupole couplings", "method": {"name": "r²SCAN", "program": "dft", "known_error": "In our tests on 74 crystals, 83 quadrupole couplings of various elements lay typically 10% from the measured ones, and within 25% four times in five, though small ones can be far off."}, "notes": ["The gradients are for atoms at rest. Vzz is the tensor's principal value of largest size. A site's number counts its element's sites in the structure's order.", "The remaining notes are on the crystal's structure and ground state.", "In an intermetallic compound, boride, carbide or silicide of a transition metal, the gap in r²SCAN can be too wide as well as too narrow."], "caution": "Some of these results are doubtful; see the notes after them.", "values": {"sites": {"Y1": {"Vzz_1e21_V_per_m2": -7.09, "asymmetry": 0.46}, "Y2": {"Vzz_1e21_V_per_m2": -2.12, "asymmetry": 0.89}, "Y3": {"Vzz_1e21_V_per_m2": 3.58, "asymmetry": 0.45}, "Y4": {"Vzz_1e21_V_per_m2": 4.1, "asymmetry": 0.86}, "C1": {"Vzz_1e21_V_per_m2": -2.5, "asymmetry": 0.44, "Vzz_axis": "towards a neighbouring C"}, "C2": {"Vzz_1e21_V_per_m2": 0.62, "asymmetry": 0.8, "Vzz_axis": "at 81° to its shortest bond (to Y)"}, "C3": {"Vzz_1e21_V_per_m2": 2.08, "asymmetry": 0.92, "Vzz_axis": "at 87° to its shortest bond (to C)"}, "C4": {"Vzz_1e21_V_per_m2": -4.2, "asymmetry": 0.05, "Vzz_axis": "towards a neighbouring C"}, "C5": {"Vzz_1e21_V_per_m2": -0.9, "asymmetry": 0.89, "Vzz_axis": "at 17° to its shortest bond (to C)"}, "C6": {"Vzz_1e21_V_per_m2": -1.37, "asymmetry": 0.8, "Vzz_axis": "at 18° to its shortest bond (to C)"}, "C7": {"Vzz_1e21_V_per_m2": -4.28, "asymmetry": 0.08, "Vzz_axis": "towards a neighbouring C"}}}, "structure": {"cell": {"a": 3.708, "b": 12.607, "c": 13.778, "beta": 98.74}, "sites": [["Y", "4e", 0.1247, 0.0392, 0.3817], ["Y", "4e", 0.1326, 0.1959, 0.7896], ["Y", "4e", 0.2642, 0.7373, 0.4924], ["Y", "4e", 0.3008, 0.015, 0.1077], ["C", "4e", 0.1674, 0.6405, 0.3243], ["C", "4e", 0.2084, 0.1169, 0.95], ["C", "4e", 0.2456, 0.1101, 0.5484], ["C", "4e", 0.3033, 0.6515, 0.243], ["C", "4e", 0.3749, 0.671, 0.1521], ["C", "4e", 0.4099, 0.5837, 0.7714], ["C", "4e", 0.4147, 0.1043, 0.6396]], "relaxed_in": "r²SCAN", "starting_structure": "a calculated one from the Materials Project"}, "ground_state": {"method": "r²SCAN", "program": "dft", "energy_above_hull_meV_per_atom": 0, "magnetic_order": "none"}, "notes_on_the_results": {"notes": ["By Löwdin's projections, C1's p orbital along the axis of Vzz holds 1.19 electrons, and the two across it 1.08 each on average; C4's p orbital along the axis of Vzz holds 1.10 electrons, and the two across it 1.00 each on average; C7's p orbital along the axis of Vzz holds 1.11 electrons, and the two across it 1.00 each on average. These counts move charge from anions to cations, so they compare only between sites with like neighbours, and to about 0.03 electron. In our tests an imbalance of under 0.2 electron followed the gradient poorly.", "Where the asymmetry is near 1, Vzz's sign and axis say little."]}, "run_times": {"this_property": ["r²SCAN single point with electric field gradients (44 atoms, 64 k-points): 18 s on 16 vCPUs (AMD EPYC).", "r²SCAN single point (44 atoms, 64 k-points): 39 s on 16 vCPUs (AMD EPYC).", "Together these used 15 vCPU-minutes."]}}